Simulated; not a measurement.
{"formula": "Sr2Mn(BO3)2", "space_group": "C2/m", "property": "band gap and magnetic moments under pressure", "method": {"name": "r²SCAN+U (U = 1.7 eV on Mn), from cells of slightly less and more volume with the shape and atoms relaxed, at 0 K", "program": "dft", "known_error": "In our tests of r²SCAN on nine mostly stiff crystals without moments, the gap's dE/d ln V was on average 1.0 eV from the measured one and its dE/dP 7 meV per GPa, though a soft crystal's error per GPa can be many times that, and those tests say nothing of a magnet's slopes."}, "notes": ["The remaining notes are on the crystal's structure and ground state.", "In our tests on oxides of divalent Mn or Ni, the gap in r²SCAN with a U was mostly too narrow, by up to 1.8 eV.", "r²SCAN+U can choose the wrong magnetic order, or give one to a crystal that really has none."], "caution": "Some of these results are doubtful; see the notes after them.", "values": {"gap_slope_with_pressure_meV_per_GPa": null, "gap_slope_with_log_volume_eV": null, "least_direct_gap_slope_with_log_volume_eV": null, "log_moment_slope_with_log_volume": 0.03, "hydrostatic_bulk_modulus_GPa": 103}, "structure": {"cell": {"a": 9.175, "b": 5.186, "c": 6.234, "beta": 118.79}, "sites": [["Sr", "4i", 0.2074, 0, 0.6875], ["Mn", "2a", 0, 0, 0], ["B", "4i", 0.4449, 0, 0.2434], ["O", "4i", 0.2765, 0, 0.1573], ["O", "8j", 0.0322, 0.2708, 0.283]], "relaxed_in": "r²SCAN+U (U = 1.7 eV on Mn)", "starting_structure": "a calculated one from the Open Quantum Materials Database"}, "ground_state": {"method": "r²SCAN+U", "program": "dft", "energy_above_hull_meV_per_atom": 0, "band_gap_eV": 3.89, "magnetic_order": "antiferromagnetic"}, "notes_on_the_results": {"notes": ["With 2% less and more volume (steps of 0.02 in ln V), and the shape and atoms relaxed, in the same magnetic order, the pressure changes by +2.16 and −1.95 GPa, which is a bulk modulus of 103 GPa. Each 1% of volume changes a by 0.26%, b by 0.21% and c by 0.50%, and the angles too.", "The r²SCAN+U gap changes by −4 meV when squeezed and by −8 meV when stretched. Those make no single slope. The squeezed side alone gives a dE/d ln V of 0.21 eV and the stretched side −0.39, and neither counts as a result.", "The least direct gap changes by 0 meV when squeezed and by −12 meV when stretched. Those make no single slope. The squeezed side alone gives a dE/d ln V of 0.01 eV and the stretched side −0.58, and neither counts as a result.", "The integral of the spin density's size, which is 0.45 μB per atom, changes by −0.07% when squeezed and by +0.06% when stretched, so d ln m/d ln V is 0.03."]}, "run_times": {"this_property": ["r²SCAN+U relaxation in a fixed cell, 9 runs (22 atoms, 144 k-points, spin-polarised): from 33 s (4 steps) to 51 s (6 steps) on 16 vCPUs (AMD EPYC), summing to 6.3 min.", "r²SCAN+U single point with band energies, 3 runs (22 atoms, 144 k-points, bands at 83 k-points, spin-polarised): 24 to 35 s each on 16 vCPUs (AMD EPYC), summing to 85 s.", "Together these used 2.1 vCPU-hours."]}}